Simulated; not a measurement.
{"formula": "K2TaI2Br4", "space_group": "P-1", "property": "orbital make-up of the electronic states", "method": {"name": "r²SCAN+rVV10, with Löwdin's projections of the states", "program": "our DFT code", "known_error": "In our tests on 61 crystals, our DFT code and VASP agreed within 0.05 eV on a centre and 1 point on a share nine times in ten, but another choice of orbitals often changes a share by 10 to 60% of itself, and typically moves a centre by 0.1 eV, or by 0.3 for an early metal's d and 0.7 for a metal's p."}, "notes": ["Our DFT code projects the states on free atoms' orbitals, made orthogonal by Löwdin's method, and our own script averages over energy, so counts and shares are approximate.", "A shell's centre is the mean energy of the middle 80% of its filled states, over all its element's atoms, and its marks are the means around their 10% and 90% points. Its count includes its share of the bonds, so a formally empty shell has one too.", "Energies are from the valence-band top, and states are counted down to −17 eV. A shell may have gaps between its marks, so its centre is a mean and needn't be a level. Weight in a distant band can pull a mark far out, and the centre too.", "The shares of the highest filled and the lowest empty state are means over any states that are degenerate with them. Those within 0.3 eV can differ, since a flatter band nearby can outweigh that state.", "The rest of the states lies in shells that aren't named, such as most elements' outer s, or in no orbital, as between the atoms. Most metals' empty p shells aren't projected on, so their neighbours' counts and shares take in part of that weight.", "These states are calculated without spin–orbit coupling, which would split Br 4p, I 5p and Ta 5d.", "The remaining notes are on the crystal's structure and ground state.", "Without a U, the gap in r²SCAN+rVV10 of a compound with moments on an open d shell can be several times too narrow.", "The magnetic orders were compared without spin–orbit coupling, which is strong on Ta, and can change which is lowest.", "r²SCAN+rVV10 can choose the wrong magnetic order, or give one to a crystal that really has none."], "structure": {"cell": {"a": 7.394, "b": 7.4, "c": 7.544, "alpha": 117.59, "beta": 117.07, "gamma": 93.32}, "sites": [["K", "2i", 0.2538, 0.7029, 0.496], ["Ta", "1a", 0, 0, 0], ["I", "2i", 0.2349, 0.1773, 0.4929], ["Br", "2i", 0.2079, 0.7311, 0.9441], ["Br", "2i", 0.2866, 0.2719, 0.0644]], "relaxed_in": "r²SCAN+rVV10", "starting_structure": "a calculated one from the Alexandria database"}, "values": {"filled_shells": {"K 3p": {"electrons_per_atom": 6.0, "centre_eV": -14.4, "lower_mark_eV": -14.4, "upper_mark_eV": -14.4}, "Ta 5d": {"electrons_per_atom": 3.5, "centre_eV": null, "lower_mark_eV": null, "upper_mark_eV": -0.1}, "I 5p": {"electrons_per_atom": 5.4, "centre_eV": -2.86, "lower_mark_eV": -4.5, "upper_mark_eV": -2.0}, "Br 4p": {"electrons_per_atom": 5.4, "centre_eV": -3.72, "lower_mark_eV": -5.2, "upper_mark_eV": -2.3}}, "shares_within_0.3_eV_of_the_valence_band_top_percent": {"Ta 5d": 70, "Br 4p": 15, "I 5p": 12, "the rest": 4}, "shares_within_0.3_eV_of_the_conduction_band_bottom_percent": {"Ta 5d": 75, "Br 4p": 15, "I 5p": 6, "the rest": 5}, "shares_of_the_highest_filled_state_percent": {"Ta 5d": 68, "I 5p": 15, "Br 4p": 15, "the rest": 3}, "shares_of_the_lowest_empty_state_percent": {"Ta 5d": 77, "Br 4p": 12, "I 5p": 6, "the rest": 5}}, "ground_state": {"method": "r²SCAN+rVV10", "program": "our DFT code", "energy_above_hull_meV_per_atom": 24, "magnetic_order": "antiferromagnetic", "kind_of_order_is_decided_in_this_method": false}, "notes_on_the_results": {"notes": ["Part of Ta 5d lies far down, among the s bands, which pull its lower mark down to −9.3 eV, and can pull its centre too, which comes out at −3.84 eV, so neither is given as a value.", "The highest energy at which K 3p holds most of the states is −14.32 eV, and the next band begins 1.10 eV above that.", "The remaining notes are on the crystal's structure and ground state.", "The crystal's relaxation began in space group C2/m with 9 atoms in the primitive cell, and didn't keep that symmetry."]}, "run_times": {"this_property": ["Our DFT code, r²SCAN+rVV10 single point with density of states (18 atoms, 75 k-points, 405-point k-mesh for the density of states, spin-polarised): 2.9 min on 16 vCPUs (Intel Xeon)."]}}